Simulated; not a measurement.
{"series": "Guests put into the same voids of amorphous Ru₄₆W₂₈N₂₆, in which only the guest changes", "guest": "K", "host": "amorphous Ru₄₆W₂₈N₂₆", "what": "One extra K atom, put in turn into each cell's roomiest void and the roomiest that lies 4.5 Å or more from that, and the lowest way that was found out of the place in which it comes to rest. That can be the site of a host atom, which it has pushed away. These are single hops, often uphill or with neighbours moving too, and not a path across the film.", "method": "Plane-wave PAW DFT in our DFT code, in neutral cells at the host's own lattice, with a Gaussian smearing of 0.1 eV and no vibrational terms. r²SCAN relaxed the atoms to about 0.025 eV/Å, and ran climbing-image elastic bands to 0.06, at the one k-point (¼, ¼, ¼) and without the program's default test that a top has only one unstable direction. Its energies are single points with a search for lower electronic states, on a shifted 2×2×2 mesh, with a smooth cutoff centred on 510 eV, and are extrapolated to no smearing. PBEsol and RPBE have the same structures, scaled to the host's volume in that functional, with no relaxation or search of their own, so a very low barrier can come out negative. They start from r²SCAN's state, or for a foreign guest from V to Ni afresh, with a moment on it.", "search": "The learned potential PET-MAD-S 1.6 let the guest fall, up to six times, to any lower state that it found within 2 Å or behind a barrier under 0.3 eV. It then pulled it in up to 16 directions until it rested in a well 2 Å or more away, and relaxed up to six of those paths. r²SCAN ran up to four of the lowest. From r²SCAN's start, another learned potential then made bands to up to 32 points around the guest, and r²SCAN ran up to three of the lowest. Where r²SCAN met a lower start, both searches proposed again from there, for up to six rounds in all. r²SCAN's lowest band from the last start that moves the guest 1.8 Å or more is given, with any that ends in a well preferred.", "definitions": "The solution energy is the cell's with the guest, less the host's and that of an atom of the guest's element. Where the host relaxed to a lower state once the guest was taken out, that state is the reference (host_settled_by_eV). The barrier is the path's top over its start, and the top over the element is the sum of those two. Any settling of the glass along the path counts in its top and end. Where the guest's resting place includes the chief moves of a still lower state, which the same cell reached once a guest was taken out in another run, that one is the reference (host_settled_in_another_run_by_eV). An element's reference is its crystal, relaxed in each functional: body-centred cubic K. A rate is (kT/h) exp(−barrier/kT), with that prefactor assumed, for a guest that is already at the start. It ignores the hop back, and so is no rate of diffusion. Neighbours lie within 0.45 Å of the sum of the two covalent radii. Charges and volumes are Bader's, and are null where the program warned of unstable basins at or beside the guest, and for Be, whose charges proved erratic. Moments are Hirshfeld's, and in a host that is otherwise no magnet a small one on the cell alone may be an artefact. atoms_near lists those within 3.6 Å of the guest, by their x, y and z from it in Å. band is at the one k-point, and gives each image's distance of the guest from its start in Å, and its energy in eV. Of the other bands, an unfinished one was usually stopped as too high, so its top is no saddle, and one to no well ends under 0.05 eV below its top. band's_warnings are the program's own codes. estimated_change_at_a_relaxed_volume_eV comes from the pressures and the bulk modulus, and isn't included in any value.", "lab_check": "This missed its check. It rests on three loose measurements of Cu's activation energy, with a mark of 25% on average. The last probably includes the energy of solution, and our mean top over the element is 58% under it. We found no value that we could use for amorphous Ta–N, Ta–Si–N, Ti–Si–N, W–N or a carbide. In 32 scored cases in metallic glasses the same barrier was on average 53% off, and too low in all. So these single hops' barriers and rates shouldn't be taken for those of long-range diffusion. No solution energy was checked.", "known_errors": "Sites differ, so in nitrides and carbides a case's mean solution energy has a standard error of about 0.24 eV (34% of its typical size), and its mean barrier one of 0.23 eV (18%). In other hosts those are 0.16 eV (26%) and 0.18 eV (16%). A missed path leaves a barrier too high, and a missed site leaves a solution energy too high and usually its barrier too low. A settling of the glass that no run exposed counts as binding, and leaves a solution energy too low. The later rounds of the search lowered the first round's top by over 0.1 eV in 161 of 791 voids. In 5% of hops the motion across the top is chiefly the host's, so the barrier of the guest's own step may differ. In 15 cases, a search twice as hard from another seed moved 90 solution energies by a mean of 0.24 eV (31% of their mean size): 22 down and 14 up by over 0.1 eV, and at worst by 2.0. It moved 88 barriers by a mean of 0.29 eV (22% of their mean size): 22 down and 24 up by over 0.1 eV, and at worst by 2.5. It moved those 15 cases' mean barriers by a mean of 0.16 eV (12% of their mean size). Going from the one k-point to the mesh moved 1309 barriers of voids and vacancies by a mean of 0.05 eV (5% of their mean size), and a 3×3×3 mesh then moved 16 voids' barriers by a mean of 0.02 eV (1% of their mean size). VASP's r²SCAN, on the same structures, differed from 23 barriers by a mean of 0.005 eV (0.5% of their mean size). The test of a top's order left 13 voids' barriers unchanged, 12 of them in metallic glasses. Three more, in trial cells of nitrides, gave no comparison, as the repeat found a lower start. No larger cell was tried.", "the_host": {"cells": "3 periodic cells with no surface, chosen from four or five for a low energy and no strong Bragg peak, though so small a cell can be partly ordered or demixed. Learned potentials quenched them from the melt (NEP89, under 1 GPa, at about 9 and 30 K/ps; PET-MAD-S 1.6 at about 200 K/ps), with springs to keep hot anions from pairing. The learned PET-MAD-S 1.6 annealed each briefly and kept whichever of 400 or more local disturbances, swaps of unlike atoms among them, lowered it, and r²SCAN relaxed it to about zero stress. Such a glass can still settle further, and a deposited film can be more porous, less pure or crystalline.", "atoms_in_a_cell": {"N": 28, "Ru": 50, "W": 30}, "in_r²SCAN_without_spin": {"density_g_cm3": 13.04, "one_cell's_rough_bulk_modulus_GPa": 260, "states_at_the_Fermi_level_per_eV_and_atom": 0.58, "mean_Bader_charges_e": {"N": -1.32, "Ru": -0.07, "W": 1.34}}}, "over_the_voids": {"solution_energy_eV": {"count": 6, "mean": {"r²SCAN": 1.22, "PBEsol": 1.44, "RPBE": 1.62}, "r²SCAN's_range": [0.33, 3.4], "r²SCAN's_standard_error": 0.47, "methods'_agreement_beyond_0.05_eV": {"on_each_member's_sign": {"agree": 6, "disagree": 0}, "on_each_pair's_order": {"agree": 14, "disagree": 1}}}, "barrier_eV": {"count": 6, "mean": {"r²SCAN": 3.32, "PBEsol": 3.25, "RPBE": 2.99}, "r²SCAN's_range": [1.61, 4.75], "r²SCAN's_standard_error": 0.58, "methods'_agreement_beyond_0.05_eV": {"on_each_member's_sign": {"agree": 6, "disagree": 0}, "on_each_pair's_order": {"agree": 11, "disagree": 2, "too_close_to_tell": 2}}}, "top_over_the_element_eV": {"count": 6, "mean": {"r²SCAN": 4.54, "PBEsol": 4.7, "RPBE": 4.6}, "r²SCAN's_range": [2.05, 5.62], "r²SCAN's_standard_error": 0.57, "methods'_agreement_beyond_0.05_eV": {"on_each_member's_sign": {"agree": 6, "disagree": 0}, "on_each_pair's_order": {"agree": 15, "disagree": 0}}}}, "voids": [{"cell": 1, "solution_energy_eV": {"r²SCAN": 0.44, "PBEsol": 0.85, "RPBE": 1.01}, "barrier_eV": {"r²SCAN": 1.61, "PBEsol": 1.44, "RPBE": 1.43}, "top_over_the_element_eV": {"r²SCAN": 2.05, "PBEsol": 2.29, "RPBE": 2.44}, "end_over_start_eV": {"r²SCAN": 1.23, "PBEsol": 1.18, "RPBE": 0.95}, "log10_of_the_hop's_rate_per_s": {"100 °C": {"r²SCAN": -8.8, "PBEsol": -6.5, "RPBE": -6.4, "spread": 2.4}, "400 °C": {"r²SCAN": 1.1, "PBEsol": 2.4, "RPBE": 2.4, "spread": 1.3}}, "in_r²SCAN": {"start's_distance_from_the_void_Å": 0.4, "at_the_start": {"neighbours": {"N": {"count": 6, "shortest_Å": 2.51, "mean_Å": 2.69}, "Ru": {"count": 5, "shortest_Å": 3.03, "mean_Å": 3.17}, "W": {"count": 8, "shortest_Å": 2.87, "mean_Å": 3.34}}, "charge_e": 0.67, "volume_Å³": 13.7, "moment_μB": 0.0, "atoms_near": "N -0.37 2.09 -1.34; N -1.34 -1.96 -0.83; N -2.46 0.51 0.30; N 1.28 -2.30 0.16; N 1.26 0.50 2.39; W 1.58 -1.37 1.96; Ru -0.57 -2.83 0.92; Ru 2.39 1.71 1.03; W 0.30 1.15 -2.91; Ru -1.89 1.67 1.91; W -2.28 1.87 -1.16; N 1.49 -0.41 -2.79; Ru 2.68 0.83 -1.60; W 2.90 -1.40 -0.61; Ru -0.51 -0.02 3.27; W -3.05 -1.38 0.09; W -0.03 3.37 0.20; N -1.24 0.25 -3.35"}, "host_atoms_displaced_over_1_Å_at_the_start": {"N": 1}, "rise_in_the_cell's_pressure_on_insertion_GPa": 3.67, "estimated_change_at_a_relaxed_volume_eV": {"solution_energy": -0.23, "barrier": -0.18}, "at_the_top": {"neighbours": {"N": {"count": 6, "shortest_Å": 2.35, "mean_Å": 2.75}, "Ru": {"count": 3, "shortest_Å": 2.97, "mean_Å": 3.23}, "W": {"count": 7, "shortest_Å": 2.75, "mean_Å": 3.28}}, "charge_e": 0.7, "volume_Å³": 14.8, "moment_μB": 0.0, "atoms_near": "N 1.40 -1.08 1.54; N -0.88 1.94 -1.41; N 1.88 1.02 -1.49; W -2.14 0.54 -1.63; N -2.80 -0.20 0.28; Ru -0.33 -1.50 2.55; N -1.81 1.97 1.45; Ru -2.21 -2.20 0.38; N -2.18 -1.54 -1.67; W 1.92 -0.92 -2.33; W 0.84 2.71 -1.43; W 3.07 -0.55 0.65; N 0.09 -0.40 -3.20; N 1.24 -2.57 -1.61; W -2.37 0.19 2.26; Ru 3.01 1.94 -0.07"}, "moving_most_across_the_top": "the guest", "at_the_end": {"neighbours": {"N": {"count": 7, "shortest_Å": 2.46, "mean_Å": 2.69}, "Ru": {"count": 2, "shortest_Å": 2.85, "mean_Å": 2.99}, "W": {"count": 8, "shortest_Å": 2.9, "mean_Å": 3.56}}, "charge_e": 0.73, "volume_Å³": 14.6, "moment_μB": 0.0}, "jump_Å": 2.76, "neighbours_left_behind": 11, "other_atoms_that_moved_over_1_Å": ["N 1.9", "W 1.2", "W 1.0"], "band": [[0.0, 0.0], [0.1, 0.05], [0.1, 0.18], [0.1, 0.12], [0.2, 0.54], [0.3, 0.56], [0.5, 0.9], [1.2, 1.43], [1.9], [2.7, 1.61], [2.8, 1.36]], "other_bands'_tops_eV": ["1.71 (to no well)"], "moved_with_spin": false, "rise_in_the_cell's_pressure_from_start_to_top_GPa": 1.26}}, {"cell": 1, "solution_energy_eV": {"r²SCAN": 0.33, "PBEsol": 0.32, "RPBE": 0.76}, "barrier_eV": {"r²SCAN": 4.53, "PBEsol": 4.51, "RPBE": 4.14}, "top_over_the_element_eV": {"r²SCAN": 4.86, "PBEsol": 4.83, "RPBE": 4.9}, "end_over_start_eV": {"r²SCAN": 4.42, "PBEsol": 4.4, "RPBE": 4.04}, "log10_of_the_hop's_rate_per_s": {"100 °C": {"r²SCAN": -48.3, "PBEsol": -48.0, "RPBE": -43.0, "spread": 5.3}, "400 °C": {"r²SCAN": -20.8, "PBEsol": -20.6, "RPBE": -17.8, "spread": 3.0}}, "in_r²SCAN": {"start's_distance_from_the_void_Å": 1.7, "at_the_start": {"neighbours": {"N": {"count": 7, "shortest_Å": 2.56, "mean_Å": 2.74}, "Ru": {"count": 5, "shortest_Å": 3.02, "mean_Å": 3.24}, "W": {"count": 6, "shortest_Å": 2.99, "mean_Å": 3.53}}, "charge_e": 0.74, "volume_Å³": 14.9, "moment_μB": 0.0, "atoms_near": "N -0.23 -0.27 2.54; N -1.44 -1.49 -1.61; N 1.51 1.89 1.19; N -1.27 2.28 0.85; N 0.70 -2.68 0.00; N -2.83 -0.08 0.40; N 2.67 -0.64 1.05; W 1.55 0.51 2.51; Ru 0.14 -1.23 -2.76; Ru -1.85 0.41 -2.47; Ru 0.93 1.28 -2.74; Ru -2.25 -0.45 2.31; W 2.53 -2.14 -0.26; W -2.81 1.75 -0.44"}, "host_atoms_displaced_over_1_Å_at_the_start": {"N": 1, "Ru": 1}, "rise_in_the_cell's_pressure_on_insertion_GPa": 2.76, "estimated_change_at_a_relaxed_volume_eV": {"solution_energy": -0.13, "barrier": -0.34}, "at_the_top": {"neighbours": {"N": {"count": 4, "shortest_Å": 2.34, "mean_Å": 2.53}, "Ru": {"count": 4, "shortest_Å": 2.64, "mean_Å": 3.09}, "W": {"count": 6, "shortest_Å": 2.88, "mean_Å": 3.24}}, "charge_e": 0.66, "volume_Å³": 14.2, "moment_μB": 0.0, "atoms_near": "N -0.65 1.25 1.87; N 0.44 -1.39 1.95; N 1.21 -2.05 -1.05; Ru -1.35 0.79 -2.13; N 2.60 0.47 0.82; W 0.34 -2.82 0.49; W 0.51 2.40 -1.56; Ru -1.87 -1.78 -1.89; Ru 0.68 -1.35 -2.85; W -0.73 -0.18 3.16; W 2.48 -1.19 1.80; Ru 2.53 0.27 -2.10; W -0.63 3.12 1.04"}, "moving_most_across_the_top": "the guest", "at_the_end": {"neighbours": {"N": {"count": 4, "shortest_Å": 2.38, "mean_Å": 2.5}, "Ru": {"count": 6, "shortest_Å": 2.82, "mean_Å": 3.36}, "W": {"count": 7, "shortest_Å": 2.78, "mean_Å": 3.28}}, "charge_e": 0.65, "volume_Å³": 13.8, "moment_μB": 0.0}, "jump_Å": 2.79, "neighbours_left_behind": 11, "other_atoms_that_moved_over_1_Å": ["N 1.3", "Ru 1.2"], "band": [[0.0, 0.0], [0.0, -0.04], [0.0, 0.0], [0.3, 0.34], [0.8, 1.27], [1.3, 2.33], [1.7, 3.43], [2.0, 4.23], [2.3, 4.51], [2.6, 4.45], [2.8, 4.4]], "other_bands'_tops_eV": ["4.57"], "proposed_paths_that_gave_no_band": 1, "moved_with_spin": false, "rise_in_the_cell's_pressure_from_start_to_top_GPa": 2.52}}, {"cell": 2, "took_the_site_of_a_host_atom": "Ru", "solution_energy_eV": {"r²SCAN": 1.51, "PBEsol": 1.85, "RPBE": 1.75}, "barrier_eV": {"r²SCAN": 2.31, "PBEsol": 2.04, "RPBE": 2.17}, "top_over_the_element_eV": {"r²SCAN": 3.82, "PBEsol": 3.89, "RPBE": 3.92}, "end_over_start_eV": {"r²SCAN": 1.26, "PBEsol": 1.07, "RPBE": 1.16}, "log10_of_the_hop's_rate_per_s": {"100 °C": {"r²SCAN": -18.2, "PBEsol": -14.7, "RPBE": -16.4, "spread": 3.5}, "400 °C": {"r²SCAN": -4.1, "PBEsol": -2.1, "RPBE": -3.1, "spread": 2.0}}, "in_r²SCAN": {"start's_distance_from_the_void_Å": 1.8, "at_the_start": {"neighbours": {"N": {"count": 6, "shortest_Å": 2.51, "mean_Å": 2.77}, "Ru": {"count": 8, "shortest_Å": 2.89, "mean_Å": 3.23}, "W": {"count": 6, "shortest_Å": 2.92, "mean_Å": 3.44}}, "charge_e": 0.7, "volume_Å³": 14.1, "moment_μB": 0.0, "atoms_near": "N -1.63 -1.92 -0.08; N -1.98 1.30 1.07; N 1.25 -2.14 -0.88; Ru 0.83 2.76 0.22; N -2.49 0.49 -1.39; W -0.54 -2.29 -1.74; N 2.28 -0.69 1.72; N 1.36 0.41 -2.67; W -1.83 2.35 -0.68; Ru 2.65 1.15 1.19; Ru 2.56 1.26 -1.43; Ru 0.84 -1.50 2.73; N -1.12 -0.75 -2.94; Ru 3.07 -1.07 -0.09; Ru -1.41 -2.25 1.88; Ru 0.78 1.18 3.01; N -0.20 2.97 -1.63; Ru -2.28 0.13 2.71; W 0.89 -3.40 0.78"}, "host_atoms_displaced_over_1_Å_at_the_start": {"N": 7, "Ru": 3, "W": 1}, "rise_in_the_cell's_pressure_on_insertion_GPa": 6.11, "estimated_change_at_a_relaxed_volume_eV": {"solution_energy": -0.63, "barrier": 0.09}, "at_the_top": {"neighbours": {"N": {"count": 5, "shortest_Å": 2.46, "mean_Å": 2.7}, "Ru": {"count": 5, "shortest_Å": 2.53, "mean_Å": 3.26}, "W": {"count": 8, "shortest_Å": 2.92, "mean_Å": 3.35}}, "charge_e": 0.65, "volume_Å³": 13.6, "moment_μB": 0.0, "atoms_near": "N -1.59 -1.41 -1.23; Ru 2.46 0.60 0.17; N -0.52 2.48 -0.19; N -2.57 0.26 0.27; N -0.92 0.89 -2.45; W -0.69 -2.83 0.04; W -1.87 1.83 1.34; Ru 0.58 2.23 2.01; W 0.12 -0.73 -3.04; N 1.17 -2.81 0.74; Ru -0.26 -0.08 3.19; W 2.25 -2.12 -0.83; N 1.97 -0.94 -2.46; N 1.35 -1.09 2.82; W -2.85 0.20 -1.80; W 1.38 3.14 -0.47"}, "moving_most_across_the_top": "the guest", "at_the_end": {"neighbours": {"N": {"count": 5, "shortest_Å": 2.46, "mean_Å": 2.57}, "Ru": {"count": 6, "shortest_Å": 2.56, "mean_Å": 3.36}, "W": {"count": 8, "shortest_Å": 2.95, "mean_Å": 3.38}}, "charge_e": 0.66, "volume_Å³": 13.4, "moment_μB": 0.0}, "jump_Å": 2.16, "neighbours_left_behind": 11, "other_atoms_that_moved_over_1_Å": ["Ru 2.0", "Ru 1.9", "N 1.5", "W 1.3", "N 1.1"], "band": [[0.0, 0.0], [0.1, 0.65], [0.4, 1.2], [0.6, 1.87], [1.0, 2.3], [1.7, 2.36], [2.2, 1.21]], "other_bands'_tops_eV": ["2.39", "3.46 (unfinished)"], "moved_with_spin": false, "rise_in_the_cell's_pressure_from_start_to_top_GPa": -0.45}}, {"cell": 2, "solution_energy_eV": {"r²SCAN": 3.4, "PBEsol": 3.7, "RPBE": 3.89}, "barrier_eV": {"r²SCAN": 2.23, "PBEsol": 2.24, "RPBE": 1.89}, "top_over_the_element_eV": {"r²SCAN": 5.62, "PBEsol": 5.93, "RPBE": 5.78}, "end_over_start_eV": {"r²SCAN": 1.27, "PBEsol": 1.14, "RPBE": 1.0}, "log10_of_the_hop's_rate_per_s": {"100 °C": {"r²SCAN": -17.2, "PBEsol": -17.3, "RPBE": -12.6, "spread": 4.7}, "400 °C": {"r²SCAN": -3.5, "PBEsol": -3.6, "RPBE": -1.0, "spread": 2.6}}, "in_r²SCAN": {"start's_distance_from_the_void_Å": 1.2, "at_the_start": {"neighbours": {"N": {"count": 4, "shortest_Å": 2.55, "mean_Å": 2.67}, "Ru": {"count": 9, "shortest_Å": 2.66, "mean_Å": 3.0}, "W": {"count": 6, "shortest_Å": 3.11, "mean_Å": 3.46}}, "charge_e": 0.62, "volume_Å³": 12.8, "moment_μB": 0.0, "atoms_near": "N 1.36 -0.83 -1.98; N -1.17 1.34 -1.93; Ru 0.33 -0.33 2.62; Ru -1.90 -1.87 0.19; N -1.84 1.74 0.97; Ru 0.05 2.66 -0.79; N -1.46 -1.12 2.11; Ru 2.16 1.22 1.60; Ru -0.37 -1.96 -2.37; W 0.21 0.47 -3.07; Ru -0.07 2.52 1.92; Ru 2.33 -1.58 1.47; N -3.19 -0.06 -0.56; Ru 2.22 1.30 -1.99; Ru 0.65 -3.21 -0.11; W -2.36 -0.37 -2.26; W 2.83 -1.73 -1.07; W -2.71 2.17 -0.81"}, "host_atoms_displaced_over_1_Å_at_the_start": {"N": 1, "Ru": 1}, "rise_in_the_cell's_pressure_on_insertion_GPa": 4.53, "estimated_change_at_a_relaxed_volume_eV": {"solution_energy": -0.35, "barrier": -0.28}, "at_the_top": {"neighbours": {"N": {"count": 3, "shortest_Å": 2.35, "mean_Å": 2.68}, "Ru": {"count": 10, "shortest_Å": 2.6, "mean_Å": 3.08}, "W": {"count": 4, "shortest_Å": 2.98, "mean_Å": 3.46}}, "charge_e": 0.61, "volume_Å³": 13.1, "moment_μB": 0.0, "atoms_near": "N -1.57 -0.52 -1.67; N -2.18 0.15 1.25; Ru -0.39 0.73 2.47; Ru 1.89 -0.67 1.89; Ru 2.11 -0.56 -1.80; Ru 2.73 1.08 0.08; W -0.09 -1.45 -2.60; Ru 0.06 -3.02 -0.07; W -3.02 0.43 -0.56; Ru 0.32 3.10 0.15; N 1.32 -2.45 -1.51; Ru 0.84 2.23 -2.23; Ru -2.15 2.26 0.98; Ru -0.06 -2.07 2.70; N 2.59 1.38 -1.89; Ru -1.87 2.54 -1.70"}, "moving_most_across_the_top": "Ru, 3.0 Å from the guest", "at_the_end": {"neighbours": {"N": {"count": 2, "shortest_Å": 2.39, "mean_Å": 2.46}, "Ru": {"count": 11, "shortest_Å": 2.63, "mean_Å": 3.11}, "W": {"count": 3, "shortest_Å": 3.01, "mean_Å": 3.27}}, "charge_e": 0.59, "volume_Å³": 12.7, "moment_μB": 0.0}, "jump_Å": 2.4, "neighbours_left_behind": 9, "other_atoms_that_moved_over_1_Å": ["W 2.8", "Ru 2.7", "Ru 2.7"], "band": [[0.0, 0.0], [0.1, 0.29], [0.3, 0.72], [0.4, 1.24], [0.5, 1.1], [0.9, 1.46], [1.3, 2.12], [1.8, 2.26], [2.2, 1.78], [2.3, 1.42], [2.4, 1.34]], "other_bands'_tops_eV": ["2.81"], "moved_with_spin": false, "rise_in_the_cell's_pressure_from_start_to_top_GPa": 1.57}}, {"cell": 3, "solution_energy_eV": {"r²SCAN": 0.63, "PBEsol": 0.77, "RPBE": 1.08}, "barrier_eV": {"r²SCAN": 4.75, "PBEsol": 4.6, "RPBE": 4.14}, "top_over_the_element_eV": {"r²SCAN": 5.38, "PBEsol": 5.37, "RPBE": 5.23}, "end_over_start_eV": {"r²SCAN": 1.93, "PBEsol": 2.01, "RPBE": 1.65}, "log10_of_the_hop's_rate_per_s": {"100 °C": {"r²SCAN": -51.3, "PBEsol": -49.2, "RPBE": -43.1, "spread": 8.2}, "400 °C": {"r²SCAN": -22.4, "PBEsol": -21.3, "RPBE": -17.9, "spread": 4.5}}, "in_r²SCAN": {"start's_distance_from_the_void_Å": 0.7, "at_the_start": {"neighbours": {"N": {"count": 7, "shortest_Å": 2.68, "mean_Å": 2.8}, "Ru": {"count": 6, "shortest_Å": 2.79, "mean_Å": 3.2}, "W": {"count": 8, "shortest_Å": 3.16, "mean_Å": 3.59}}, "charge_e": 0.7, "volume_Å³": 14.4, "moment_μB": 0.0, "atoms_near": "N -2.47 -0.99 -0.31; N 0.64 2.53 -0.61; N -0.91 0.97 -2.39; N 2.52 0.81 -0.79; Ru 0.40 -1.22 2.48; N -0.31 -1.86 -2.10; Ru 1.11 1.38 -2.23; N -1.77 2.15 0.81; N -1.64 -0.89 2.36; Ru -2.76 0.95 -0.78; Ru -1.47 -2.67 -0.62; W 2.26 2.07 0.78; W 1.17 -2.76 -1.20; W -1.91 1.02 2.45; N 2.32 -1.53 2.03; Ru 0.54 1.55 3.11"}, "host_atoms_displaced_over_1_Å_at_the_start": {"N": 1, "W": 1}, "rise_in_the_cell's_pressure_on_insertion_GPa": 3.66, "estimated_change_at_a_relaxed_volume_eV": {"solution_energy": -0.24, "barrier": -0.67}, "at_the_top": {"neighbours": {"N": {"count": 4, "shortest_Å": 2.2, "mean_Å": 2.34}, "Ru": {"count": 5, "shortest_Å": 2.83, "mean_Å": 3.33}, "W": {"count": 5, "shortest_Å": 2.73, "mean_Å": 3.02}}, "charge_e": 0.65, "volume_Å³": 13.8, "moment_μB": 0.0, "atoms_near": "N 0.25 1.46 -1.63; N -0.15 -1.50 1.61; N 0.72 -1.74 -1.51; N 0.32 1.67 1.87; W -0.23 2.72 0.00; Ru -2.30 -0.79 1.45; W 0.87 -2.79 0.34; W -0.09 -0.17 3.05; W 0.58 0.01 -3.05; W -1.13 -2.41 -1.86; Ru 2.75 -1.60 -0.99; Ru 2.18 2.44 1.00; N 2.53 -0.05 -2.33; Ru -1.36 1.66 -2.76; Ru -1.75 1.83 2.52; N 3.03 1.84 -0.58"}, "moving_most_across_the_top": "the guest", "at_the_end": {"neighbours": {"N": {"count": 7, "shortest_Å": 2.52, "mean_Å": 2.74}, "Ru": {"count": 8, "shortest_Å": 2.66, "mean_Å": 3.33}, "W": {"count": 6, "shortest_Å": 3.04, "mean_Å": 3.32}}, "charge_e": 0.68, "volume_Å³": 13.3, "moment_μB": 0.0}, "jump_Å": 4.31, "neighbours_left_behind": 17, "other_atoms_that_moved_over_1_Å": ["Ru 2.2", "N 1.4", "N 1.3"], "band": [[0.0, 0.0], [0.1, 0.82], [0.1, 1.13], [0.1, 1.21], [0.1, 1.73], [0.1, 1.68], [0.2, 2.03], [1.2, 3.26], [2.4, 4.68], [3.7, 2.63], [4.3, 1.87]], "other_bands'_tops_eV": ["4.45 (to no well)", "4.92 (unfinished)", "5.39 (unfinished)"], "proposed_paths_that_gave_no_band": 2, "moved_with_spin": false, "rise_in_the_cell's_pressure_from_start_to_top_GPa": 3.56}}, {"cell": 3, "solution_energy_eV": {"r²SCAN": 1.02, "PBEsol": 1.18, "RPBE": 1.2}, "barrier_eV": {"r²SCAN": 4.52, "PBEsol": 4.7, "RPBE": 4.15}, "top_over_the_element_eV": {"r²SCAN": 5.54, "PBEsol": 5.87, "RPBE": 5.35}, "end_over_start_eV": {"r²SCAN": 3.76, "PBEsol": 3.82, "RPBE": 3.36}, "log10_of_the_hop's_rate_per_s": {"100 °C": {"r²SCAN": -48.2, "PBEsol": -50.5, "RPBE": -43.2, "spread": 7.3}, "400 °C": {"r²SCAN": -20.7, "PBEsol": -22.0, "RPBE": -17.9, "spread": 4.1}}, "host_settled_in_another_run_by_eV": {"r²SCAN": 0.12}, "in_r²SCAN": {"start's_distance_from_the_void_Å": 1.5, "at_the_start": {"neighbours": {"N": {"count": 5, "shortest_Å": 2.61, "mean_Å": 2.76}, "Ru": {"count": 8, "shortest_Å": 2.97, "mean_Å": 3.38}, "W": {"count": 8, "shortest_Å": 3.25, "mean_Å": 3.61}}, "charge_e": 0.73, "volume_Å³": 15.2, "moment_μB": 0.0, "atoms_near": "N -1.99 0.95 1.40; N 1.96 1.27 -1.32; N -2.36 -0.17 -1.50; N -1.86 -1.91 1.00; N 0.74 -0.66 -2.69; Ru 0.98 -2.31 -1.58; Ru 2.86 1.11 0.32; Ru -0.26 1.70 2.69; N -1.13 -2.41 -1.85; W -3.03 1.15 -0.27; N 1.19 -1.95 2.38; W -2.03 -0.68 2.58; Ru 2.49 -0.53 2.20; Ru 3.10 -1.45 -0.24; W -1.21 -0.69 -3.16; Ru -0.94 3.43 -0.44; Ru -0.53 2.02 -2.93"}, "host_atoms_displaced_over_1_Å_at_the_start": {"N": 5, "Ru": 3, "W": 2}, "rise_in_the_cell's_pressure_on_insertion_GPa": 5.13, "estimated_change_at_a_relaxed_volume_eV": {"solution_energy": -0.42, "barrier": -0.69}, "at_the_top": {"neighbours": {"N": {"count": 7, "shortest_Å": 2.39, "mean_Å": 2.63}, "Ru": {"count": 4, "shortest_Å": 3.02, "mean_Å": 3.3}, "W": {"count": 8, "shortest_Å": 2.79, "mean_Å": 3.33}}, "charge_e": 0.68, "volume_Å³": 13.3, "moment_μB": 0.0, "atoms_near": "N 0.14 -2.01 1.30; N -0.88 1.68 -1.50; N 1.68 -1.35 -1.28; N 2.40 0.56 0.50; N -1.44 0.35 2.28; W -1.72 -1.44 1.66; N -2.79 -0.69 0.18; W 0.80 2.72 -0.87; W -2.55 0.50 -1.46; N -1.69 -1.12 -2.21; Ru -1.54 2.59 0.24; W 2.68 0.36 -1.57; Ru 2.45 -1.14 1.59; W 1.22 -2.90 -0.14; Ru 0.96 2.72 1.54"}, "moving_most_across_the_top": "the guest", "at_the_end": {"neighbours": {"N": {"count": 7, "shortest_Å": 2.32, "mean_Å": 2.61}, "Ru": {"count": 6, "shortest_Å": 3.35, "mean_Å": 3.6}, "W": {"count": 6, "shortest_Å": 2.85, "mean_Å": 3.1}}, "charge_e": 0.7, "volume_Å³": 13.6, "moment_μB": 0.0}, "jump_Å": 4.71, "neighbours_left_behind": 17, "other_atoms_that_moved_over_1_Å": ["W 1.9", "Ru 1.9", "N 1.3", "N 1.3"], "band": [[0.0, 0.0], [0.2, 0.89], [0.3, 0.97], [0.3, 1.1], [0.3, 1.48], [0.4], [1.5, 3.66], [2.9, 4.21], [3.6, 4.36], [4.3, 3.83], [4.7, 3.67]], "other_bands'_tops_eV": ["5.79 (unfinished)"], "moved_with_spin": false, "rise_in_the_cell's_pressure_from_start_to_top_GPa": 3.11}}], "run_times": ["a search for paths on the learned potential PET-MAD-S 1.6 (109 atoms): 3,390 s on 16 vCPUs (Intel Xeon).", "r²SCAN relaxations and elastic bands in our DFT code, for a guest in a void, 13 runs (109 atoms): 38 to 134 s each on one H100.", "searches for saddles and their ends with a learned potential, and not DFT, 7 runs (109 atoms): 7 to 132 s each on one shared H100.", "searches for lower electronic states, and single points in r²SCAN, PBEsol and RPBE, in our DFT code, 7 runs (108 to 109 atoms): 50 to 133 s each on one H100.", "a search for paths on the learned potential PET-MAD-S 1.6, 3 runs (109 atoms): 962 to 1,695 s each on 4 vCPUs (AMD EPYC, Intel Xeon).", "r²SCAN relaxation of an element's crystal in our DFT code (1 atoms): 8 s on 8 vCPUs (AMD EPYC).", "PBEsol relaxation of an element's crystal in our DFT code (1 atoms): 7 s on 8 vCPUs (AMD EPYC).", "RPBE relaxation of an element's crystal in our DFT code (1 atoms): 8 s on 8 vCPUs (AMD EPYC).", "searches for lower electronic states, and single points in r²SCAN, PBEsol and RPBE, in our DFT code, 2 runs (108 atoms): 39 to 40 s each on one H200."]}